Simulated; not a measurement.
{"material": "amorphous SiO₂/largely crystalline HfO₂ with an oxide layer of 50% Ca and 50% Nb, at 3.6×10¹⁴ cations/cm²", "family": "thinner and thicker dipole layers between amorphous silica and largely crystalline hafnia", "design": {"dopant": "Ca", "codopant": "Nb", "share": 50, "cations": 4}, "added_cations_1e14_per_cm2": {"Ca": 1.81, "Nb": 1.81}, "method": "Learned potentials made this structure. NEP89 quenched the two films, and PET-MAD relaxed them, and then, with every mass set to 25 u, melted the middle of the stack at 5000 K, held it at 3200 K for 4.5 ps, cooled it to 1400 K in 9 ps and then to 100 K, and relaxed it. r²SCAN at 500 eV (PAW, Γ point, dipole correction) then relaxed it for up to 12 steps, towards 0.12 eV/Å. Atoms tagged 0 stayed where the potentials put them, and those tagged 2 moved as one body. The undoped stacks' and crystalline oxides' values were calculated beforehand in the DFT code, with the same PAW files. A threshold shift is the vacuum step of a blank, which is the same stack with a layer of HfO₂, less this stack's. The blank's layer has as many cations as this one. What HSE06 adds to the blank is taken from a blank with eight. No cell was tested for whether bonds still join the silica to the hafnia.", "check_against_measurements": "At this dose the method failed its check. With La, Al and Y, mean shifts from the blank were 0.165 V off, where predicting no shift gives 0.166, though the three came out in the measured order. From the stack with no layer, which wasn't the check's zero, they were 0.05 V off. The measured values were interpolated or scaled from other doses, and the other elements and quantities are unchecked at this one. No measured shift was compared for Ca. No measured shift was compared for Nb.", "limits": "There is no silicon channel, gate metal or fixed charge, and the layer was put at the interface by hand. The potentials have no explicit long-range electrostatics. PET-MAD's energies favour large dipoles more than r²SCAN's do, so it probably exaggerates differences between layers. The slab's free faces can set its gap. The melt's height is fixed by an assumed volume for each oxide, which the added thickness mostly repeats.", "note": "This is one small glass. Its step scatters from glass to glass by 0.6 to 1.2 V, depending on the layer, so only the mean of many is a prediction. A state's shares are as the DFT code divides it among the atoms, and another division would give other shares.", "zero_of_the_shifts": "The blank only adds HfO₂ to HfO₂, which should shift nothing, yet its vacuum step lies 0.21 ± 0.05 V from that of the stack with no layer, for an unknown cause. So the zero of these shifts is unsure by about that much, and those from the blank were mostly more negative than the measured ones.", "threshold_shift_of_all_cells_V": {"mean": -0.224, "standard_error": 0.067, "cells": 128, "mean_from_the_stack_with_no_layer": -0.011}, "r2SCAN": {"vacuum_step_hafnia_less_silica_eV": -0.225, "slab_gap_eV": 2.74, "highest_filled_state_shares": {"O": 0.95, "Si": 0.0, "Hf": 0.05, "Ca": 0.0, "Nb": 0.0}, "lowest_empty_state_shares": {"O": 0.37, "Si": 0.02, "Hf": 0.01, "Ca": 0.01, "Nb": 0.59}, "threshold_shift_V": -1.15, "largest_force_left_eV_per_angstrom": 0.106, "dopants": {"Ca": {"effective_coordination_number": 4.35, "oxygen_bond_angstrom": 2.31, "share_of_its_oxygens_on_Si": 0.5, "share_of_its_oxygens_on_Hf": 0.4}, "Nb": {"effective_coordination_number": 4.3, "oxygen_bond_angstrom": 1.887, "share_of_its_oxygens_on_Si": 0.38, "share_of_its_oxygens_on_Hf": 0.5}}, "Si_O_Si_bridges": 44, "oxygens_on_one_Si": 8, "O_O_bonds": 0}, "structure_from_the_learned_potentials": {"cell_angstrom": [10.5, 10.5, 28.0], "elements": "O O O O Si O O Si O O O Si O O Si O O Si O O O O O O O O O O Si O Si O Si O O Si O Si O O O O Si O Si O O Si O O Si Si Si O O Si O O O O O Si Si O Si Si O Si Si Si O O O O O O O O O O Hf Hf Hf Hf Hf O Hf O O Hf Hf O O O O O O O O Hf O O O Hf Hf O Hf O O Hf Hf O Hf O O Hf O O O O O O Hf O O Hf Hf Hf O O Hf Hf Hf O Hf O O O O O O O O O Ca O O O Nb O Nb O Ca O O", "tags": "01000010101100001000110010110110011101110110101010101000111111100011011021212121222121112212122222112212122111122221211112211211211122221111122111111111111", "positions_angstrom": [[1.927, 1.31, 7.69], [4.975, 6.911, 14.362], [3.949, 4.829, 5.919], [0.362, 1.265, 5.569], [1.901, 1.433, 6.057], [4.692, 8.739, 5.435], [6.577, 5.775, 12.806], [2.369, 4.428, 6.049], [1.126, 1.314, 12.109], [0.579, 6.617, 7.493], [10.476, 6.563, 11.822], [5.463, 5.398, 14.007], [9.398, 4.539, 7.27], [5.057, 4.369, 8.12], [8.849, 8.543, 6.115], [2.846, 0.21, 5.543], [0.543, 9.216, 12.07], [0.757, 1.27, 8.807], [10.086, 7.746, 5.394], [2.122, 8.178, 5.914], [9.423, 3.848, 15.11], [8.483, 5.066, 11.154], [7.41, 8.107, 5.482], [7.438, 3.297, 8.495], [6.083, 2.182, 10.058], [5.612, 6.641, 6.729], [4.454, 8.136, 9.735], [1.858, 7.682, 10.421], [5.364, 5.053, 6.689], [0.198, 3.871, 11.911], [3.427, 3.191, 13.16], [6.166, 9.104, 7.553], [8.04, 3.655, 7.018], [2.759, 3.284, 11.647], [0.088, 5.162, 9.601], [8.352, 8.71, 9.19], [9.86, 1.13, 8.002], [1.404, 10.396, 11.363], [4.339, 4.525, 13.269], [0.897, 2.558, 9.785], [2.357, 2.89, 5.496], [7.854, 10.361, 9.482], [7.096, 4.58, 11.786], [6.804, 4.389, 6.208], [1.261, 2.785, 11.348], [1.598, 4.3, 7.505], [2.96, 9.875, 11.31], [5.981, 8.136, 6.245], [6.384, 0.132, 11.681], [1.528, 5.65, 5.294], [6.527, 0.617, 10.103], [9.491, 1.085, 6.415], [6.055, 3.622, 9.25], [8.904, 10.156, 5.963], [3.611, 9.394, 7.741], [0.962, 7.053, 5.976], [2.395, 2.982, 14.316], [9.72, 8.391, 10.035], [7.179, 7.889, 9.863], [0.952, 0.024, 9.813], [6.06, 4.612, 10.534], [3.889, 7.943, 13.716], [3.281, 8.328, 10.828], [8.875, 8.168, 7.689], [4.966, 9.235, 8.632], [0.256, 5.11, 8.008], [4.048, 7.638, 12.105], [10.074, 5.153, 11.127], [3.306, 9.262, 6.142], [0.356, 7.937, 11.056], [5.186, 0.078, 9.416], [8.444, 2.309, 6.195], [2.568, 6.559, 22.644], [2.472, 2.64, 18.797], [2.564, 1.31, 22.646], [2.936, 10.473, 19.057], [6.066, 8.999, 22.702], [9.585, 0.175, 19.035], [4.313, 1.349, 20.692], [3.672, 8.24, 16.759], [9.567, 5.188, 21.172], [4.316, 2.602, 22.276], [0.817, 7.851, 22.274], [7.505, 6.857, 18.61], [7.815, 7.852, 22.274], [7.817, 5.548, 17.067], [0.522, 6.699, 18.67], [6.499, 1.204, 14.738], [7.815, 1.352, 20.691], [0.816, 2.601, 22.275], [0.688, 1.701, 18.542], [2.567, 9.0, 22.706], [4.4, 9.489, 13.88], [0.818, 4.073, 20.886], [0.812, 1.35, 20.69], [2.566, 3.751, 22.704], [9.565, 6.556, 22.644], [7.813, 6.601, 20.689], [0.61, 5.738, 16.866], [9.972, 9.484, 17.381], [6.064, 6.558, 22.644], [9.566, 3.747, 22.697], [0.626, 0.563, 16.904], [2.568, 10.438, 21.177], [7.706, 1.376, 18.52], [6.066, 1.309, 22.646], [6.066, 5.188, 21.173], [0.794, 3.18, 16.993], [9.575, 5.332, 19.026], [9.472, 4.259, 17.15], [4.513, 9.34, 18.131], [7.816, 9.325, 20.886], [6.066, 10.438, 21.176], [9.567, 8.996, 22.697], [6.067, 3.75, 22.701], [7.748, 2.986, 14.646], [4.314, 6.599, 20.687], [9.011, 1.25, 14.32], [1.11, 8.27, 17.502], [6.178, 2.691, 18.779], [7.635, 2.871, 16.756], [4.316, 4.072, 20.887], [4.316, 7.85, 22.274], [6.054, 0.168, 19.112], [4.422, 1.846, 13.05], [7.816, 2.602, 22.275], [2.214, 7.212, 16.074], [4.298, 1.737, 18.589], [4.316, 9.323, 20.887], [2.268, 5.521, 18.948], [2.449, 4.29, 17.4], [6.148, 4.195, 17.395], [9.568, 10.438, 21.174], [0.82, 9.324, 20.888], [2.566, 5.187, 21.174], [7.816, 4.074, 20.885], [6.128, 5.357, 19.013], [3.189, 5.551, 16.075], [4.301, 3.434, 17.244], [6.175, 8.147, 18.173], [9.388, 2.683, 18.55], [9.566, 1.306, 22.647], [0.815, 6.599, 20.69], [9.28, 7.909, 18.493], [0.598, 2.055, 14.999], [9.572, 9.056, 15.389], [7.264, 3.282, 12.704], [8.037, 0.015, 16.895], [8.195, 10.211, 14.99], [4.59, 0.492, 17.079], [5.527, 0.402, 13.382], [2.382, 7.775, 14.179], [6.527, 7.93, 11.871], [6.205, 4.489, 15.13], [7.064, 9.335, 13.791]]}, "structure_after_r2SCAN": {"cell_angstrom": [10.5, 10.5, 28.0], "elements": "O O O O Si O O Si O O O Si O O Si O O Si O O O O O O O O O O Si O Si O Si O O Si O Si O O O O Si O Si O O Si O O Si Si Si O O Si O O O O O Si Si O Si Si O Si Si Si O O O O O O O O O O Hf Hf Hf Hf Hf O Hf O O Hf Hf O O O O O O O O Hf O O O Hf Hf O Hf O O Hf Hf O Hf O O Hf O O O O O O Hf O O Hf Hf Hf O O Hf Hf Hf O Hf O O O O O O O O O Ca O O O Nb O Nb O Ca O O", "tags": "01000010101100001000110010110110011101110110101010101000111111100011011021212121222121112212122222112212122111122221211112211211211122221111122111111111111", "positions_angstrom": [[1.927, 1.31, 7.69], [5.015, 6.934, 14.39], [3.949, 4.829, 5.919], [0.362, 1.265, 5.569], [1.901, 1.433, 6.057], [4.692, 8.739, 5.435], [6.584, 5.778, 12.816], [2.369, 4.428, 6.049], [1.147, 1.328, 12.09], [0.579, 6.617, 7.493], [10.48, 6.571, 11.824], [5.474, 5.411, 14.025], [9.398, 4.539, 7.27], [5.057, 4.369, 8.12], [8.849, 8.543, 6.115], [2.846, 0.21, 5.543], [0.557, 9.226, 12.058], [0.757, 1.27, 8.807], [10.086, 7.746, 5.394], [2.122, 8.178, 5.914], [9.438, 3.866, 15.131], [8.488, 5.08, 11.161], [7.41, 8.107, 5.482], [7.438, 3.297, 8.495], [6.084, 2.181, 10.056], [5.612, 6.641, 6.729], [4.467, 8.148, 9.744], [1.904, 7.667, 10.468], [5.364, 5.053, 6.689], [0.208, 3.88, 11.895], [3.44, 3.214, 13.146], [6.166, 9.104, 7.553], [8.04, 3.655, 7.018], [2.774, 3.311, 11.63], [0.089, 5.172, 9.597], [8.379, 8.71, 9.208], [9.86, 1.13, 8.002], [1.42, 10.407, 11.355], [4.341, 4.557, 13.271], [0.903, 2.563, 9.776], [2.357, 2.89, 5.496], [7.863, 10.355, 9.492], [7.104, 4.583, 11.8], [6.804, 4.389, 6.208], [1.278, 2.799, 11.339], [1.598, 4.3, 7.505], [2.978, 9.893, 11.313], [5.981, 8.136, 6.245], [6.366, 0.13, 11.682], [1.528, 5.65, 5.294], [6.524, 0.613, 10.11], [9.491, 1.085, 6.415], [6.058, 3.622, 9.26], [8.904, 10.156, 5.963], [3.611, 9.394, 7.741], [0.962, 7.053, 5.976], [2.39, 2.999, 14.284], [9.773, 8.388, 10.01], [7.221, 7.882, 9.893], [0.97, 0.023, 9.803], [6.075, 4.61, 10.54], [3.923, 7.973, 13.765], [3.319, 8.342, 10.865], [8.875, 8.168, 7.689], [4.966, 9.235, 8.632], [0.256, 5.11, 8.008], [4.111, 7.697, 12.144], [10.078, 5.162, 11.126], [3.306, 9.262, 6.142], [0.388, 7.935, 11.058], [5.194, 0.088, 9.392], [8.444, 2.309, 6.195], [2.573, 6.559, 22.67], [2.472, 2.642, 18.823], [2.569, 1.31, 22.673], [2.963, 10.463, 19.076], [6.07, 9.0, 22.729], [9.599, 0.177, 19.054], [4.318, 1.35, 20.719], [3.675, 8.245, 16.748], [9.571, 5.188, 21.199], [4.321, 2.603, 22.303], [0.822, 7.852, 22.301], [7.512, 6.857, 18.636], [7.82, 7.852, 22.3], [7.822, 5.556, 17.088], [0.524, 6.709, 18.697], [6.505, 1.222, 14.748], [7.82, 1.352, 20.718], [0.821, 2.602, 22.302], [0.687, 1.713, 18.577], [2.571, 9.0, 22.732], [4.388, 9.534, 13.946], [0.822, 4.074, 20.913], [0.817, 1.351, 20.717], [2.571, 3.751, 22.73], [9.569, 6.556, 22.671], [7.818, 6.602, 20.716], [0.617, 5.748, 16.891], [9.984, 9.488, 17.397], [6.069, 6.559, 22.671], [9.571, 3.748, 22.724], [0.641, 0.567, 16.94], [2.573, 10.438, 21.204], [7.705, 1.377, 18.559], [6.07, 1.31, 22.673], [6.07, 5.188, 21.2], [0.796, 3.184, 17.026], [9.579, 5.345, 19.045], [9.476, 4.268, 17.183], [4.524, 9.344, 18.13], [7.82, 9.325, 20.913], [6.071, 10.439, 21.203], [9.571, 8.996, 22.724], [6.071, 3.75, 22.728], [7.77, 3.0, 14.684], [4.318, 6.6, 20.714], [9.028, 1.27, 14.361], [1.111, 8.274, 17.522], [6.19, 2.693, 18.798], [7.647, 2.886, 16.768], [4.32, 4.073, 20.913], [4.32, 7.85, 22.301], [6.054, 0.17, 19.124], [4.441, 1.876, 13.04], [7.821, 2.603, 22.301], [2.212, 7.205, 16.089], [4.303, 1.734, 18.617], [4.321, 9.323, 20.914], [2.271, 5.528, 18.968], [2.459, 4.292, 17.434], [6.15, 4.198, 17.429], [9.572, 10.438, 21.201], [0.824, 9.324, 20.914], [2.571, 5.188, 21.2], [7.82, 4.075, 20.912], [6.137, 5.36, 19.038], [3.202, 5.556, 16.098], [4.307, 3.436, 17.278], [6.183, 8.137, 18.177], [9.384, 2.694, 18.578], [9.571, 1.306, 22.674], [0.82, 6.599, 20.716], [9.28, 7.915, 18.497], [0.628, 2.054, 15.054], [9.587, 9.083, 15.387], [7.286, 3.287, 12.716], [8.041, 0.033, 16.914], [8.203, 10.232, 15.023], [4.593, 0.499, 17.088], [5.532, 0.424, 13.403], [2.409, 7.759, 14.187], [6.584, 7.949, 11.923], [6.217, 4.503, 15.142], [7.061, 9.374, 13.804]]}, "run_times": ["melt and quench of 2 cells with the learned potential PET-MAD, 64 runs (155 atoms): 2,238 to 5,243 s each on 4 vCPUs (AMD EPYC, Intel Xeon).", "r²SCAN relaxation, 128 runs (155 atoms): 98 to 640 s each on 16 vCPUs (AMD EPYC, Intel Xeon).", "HSE06 single point, 4 runs (155 atoms): 400 to 647 s each on 16 vCPUs (AMD EPYC)."]}